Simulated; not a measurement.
{"formula": "Ru2MnSn", "space_group": "Fm-3m", "property": "Mössbauer parameters", "of": {"nucleus": "119Sn"}, "method": {"name": "r²SCAN", "program": "dft", "known_error": "In our tests its isomer shifts missed 27 measured ones by 0.12 mm/s on average, and its splittings were typically a quarter off, and too large for tin(II)."}, "notes": ["The parameters are for atoms at rest. The splitting has the sign of eQVzz, for the excited nucleus's tabulated quadrupole moment Q of −132 mb (Stone, IAEA, INDC(NDS)-0833, 2021).", "The hyperfine field rests on the calculated magnetic order, leaves out its orbital and dipolar parts, and isn't given as a value. At Sb in Pd₂MnSb it was 15% too large (Phys. Rev. C 13, OSTI 7362589).", "The isomer shift is against CaSnO₃ or SnO₂, from the density at the nucleus by a straight line that is fitted to measured shifts. How well it ranks similar crystals hasn't been tested.", "Spin–orbit coupling is left out, which can move the gradients at and beside Sn. In our tests it moved some heavy elements' by next to nothing, and Bi's in Bi₂Se₃ by over half.", "The gradients are those of the magnetic state, whose order, uneven filling of the orbitals or slight distortion can give a site a gradient or an asymmetry that the structure's symmetry forbids.", "The remaining notes are on the crystal's structure and ground state.", "r²SCAN can give a metal moments that are too large, or that the real one lacks, and can choose the wrong order."], "structure": {"cell": {"a": 6.206}, "sites": [["Ru", "8c", 0.25, 0.25, 0.25], ["Mn", "4a", 0, 0, 0], ["Sn", "4b", 0.5, 0.5, 0.5]], "relaxed_in": "r²SCAN", "starting_structure": "a calculated one from the Materials Cloud three-dimensional crystals database, as copied in the data set Massive Atomic Diversity"}, "values": {"sites": {"Sn": {"isomer_shift_mm_per_s": 1.25, "quadrupole_splitting_mm_per_s": -0.06, "Vzz_1e21_V_per_m2": 0.72, "asymmetry": 0, "Vzz_axis": "along ⟨111⟩ (towards a neighbouring Ru)", "contact_hyperfine_field_T": null}}}, "ground_state": {"method": "r²SCAN", "program": "dft", "energy_above_hull_meV_per_atom": 0, "magnetic_order": "antiferromagnetic"}, "notes_on_the_results": {"notes": ["At Sn the calculation gives a contact hyperfine field of zero.", "By Löwdin's projections, Sn's valence shell holds 1.28 s and 2.90 p electrons, of which the p orbital along the axis of Vzz holds 0.97 electrons, and the two across it 0.97 each on average. These counts move charge from anions to cations, so they compare only between sites with like neighbours, and to about 0.03 electron. So small an imbalance says little about the gradient. In a few test crystals an s electron was worth about +3.6 mm/s of shift, and a p electron −0.4.", "The structure's symmetry would allow no gradient at Sn, but the magnetic order, or a distortion too slight to be shown, breaks that symmetry."]}, "run_times": {"this_property": ["r²SCAN single point with electric field gradients, 2 runs (8 atoms, spin-polarised): 31 s (1,728 k-points) and 49 s (4,000 k-points) on 16 vCPUs (AMD EPYC).", "r²SCAN single point (8 atoms, 864 k-points, spin-polarised): 8 s on 16 vCPUs (AMD EPYC).", "Together these used 23 vCPU-minutes."]}}